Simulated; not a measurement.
{"formula": "NaV2Cl6", "space_group": "C2/m", "property": "Bader charges", "method": {"name": "r²SCAN+U (U = 1 eV on V), with Bader's analysis of the density", "program": "our DFT code", "known_error": "In our tests on over 100 crystals, our DFT code's and VASP's mean charges of an element differed by 0.01 e in the median, and by about 0.3 e at most, in perchlorates, where our DFT code's match a calculation with all the electrons."}, "notes": ["A Bader charge is not an oxidation state: in a salt it's usually smaller, and in an alloy it also counts how the atoms share the space.", "Our own script averages the atoms' charges, and gives any maximum of the density on a bond between two like atoms of a non-metal or metalloid to those atoms.", "Electrons between the atoms, as in an electride, count as an atom's unless the density has a maximum there.", "The remaining notes are on the crystal's structure and ground state.", "r²SCAN+U can choose the wrong magnetic order, or give one to a crystal that really has none.", "With a U, an order of the d orbitals can distort a crystal far more than it really does."], "caution": "The crystal's structure or ground state is in some doubt; see the notes after the results.", "structure": {"cell": {"a": 6.244, "b": 10.917, "c": 6.129, "beta": 90.12}, "sites": [["Na", "2a", 0, 0, 0], ["V", "4h", 0, 0.3344, 0.5], ["Cl", "4i", 0.363, 0, 0.2742], ["Cl", "8j", 0.1792, 0.1791, 0.7243]], "relaxed_in": "r²SCAN+U (U = 1 eV on V)", "starting_structure": "a calculated one from the Alexandria database"}, "values": {"mean_charges_e": {"Na": 0.9, "V": 1.64, "Cl": -0.7}, "mean_basin_volumes_Å3": {"Na": 9.6, "V": 10.2, "Cl": 29.7}}, "ground_state": {"method": "r²SCAN+U", "program": "our DFT code", "energy_above_hull_meV_per_atom": 0, "magnetic_order": "ferromagnetic", "kind_of_order_is_decided_in_this_method": false}, "notes_on_the_results": {"notes": ["The remaining notes are on the crystal's structure and ground state.", "The crystal's structure is within 0.1 Å of space group P-31m.", "The crystal's relaxation began in space group P-31m with 9 atoms in the primitive cell, and didn't keep that symmetry.", "The magnetic order is undecided, since the lowest states are too close to rank with confidence.", "The crystal comes out as a metal with its U, which suits insulators: a U favours moments, and an order of charges or orbitals that would open a gap can be missed."]}, "run_times": {"this_property": ["Our DFT code, r²SCAN+U single point with Bader charges (9 atoms, 8×8×8 k-mesh, spin-polarised): 62 s on 16 vCPUs (Intel Xeon)."]}}